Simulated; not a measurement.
{"material": "amorphous La₂O₃", "defect": "interstitial H", "method": "These results are calculated by density functional theory, in the hybrid HSE06 unless a key names another functional. The film is modelled by 6 periodic cells, with no surface, which were chosen from 9 for a low energy and a wide gap. First the learned potential PET-MAD-S 1.6 quenched them from the melt at about 400 K/ps, with springs to keep hot anions from pairing. r²SCAN then aged each by keeping whichever of over 100 local disturbances lowered it, and r²SCAN+rVV10 relaxed it to zero stress. Plain r²SCAN then relaxed its atoms once more. Each site is a random hollow of a cell. The film only relaxes about the defect, and isn't melted or annealed with it, so an impurity that was there during growth may be bonded otherwise. The search can move the defect by a bond or more, and to another place at each charge. Our plane-wave PAW DFT code relaxed each charge at fixed volume and spin, first in r²SCAN (500 eV) from distorted starts and from the neighbouring charges' structures, and then in HSE06 (450 eV) from the best of those, at Γ. Spin–orbit coupling and zero-point motion are left out. Charged cells have Kumagai and Oba's correction, and vertical levels that of Gake et al., both in our own code, with the film's dielectric constants from perturbation theory in r²SCAN, at Γ in one to three of its cells.", "known_error": "In our tests, mostly on vacancies, H and main-group guests in oxides and nitrides, a site's thermodynamic level in HSE06 moved by 0.05 eV in VASP at the same structures (root mean square), by 0.2 in a cell four times as large, and by 0.2 with 60% more starts, which moved a mean of six sites by 0.1. Most hardly moved, and a few by 1 eV or more. Those starts moved HSE06's vertical levels by 0.4 eV, and formation energies in both HSE06 and r²SCAN by 0.2, apart from two sites in Si₃N₄. Where we compared them, HSE06's gaps of such cells lay from about 1.5 eV under measured ones (SiO₂ and AlN) to about 1 over (Nb₂O₅), so whether a level near an edge is in a real film's gap isn't settled.", "check_against_measurements": "In HSE06, eleven vertical levels in amorphous oxides were 0.9 eV from measured absorption, photoemission and detrapping energies (root mean square), which misses our bar of 0.6, though an absorption also has the attraction that these leave out. The error in a change was 1.2 eV, against 2.1 for predicting none. HSE06's thermodynamic levels in two silicate glasses failed against redox potentials in melts: under 80% of pairs were in order, and changes were worse than predicting none. A melt compensates each charge and these cells don't, and the errors follow the defect's charge, by about 1 eV for each unit.", "definitions": "A level is the Fermi level at which two relaxed charges are equal in energy, whatever barrier lies between them. A vertical level keeps the atoms of its first charge, and has no attraction between electron and hole. Each method's edges are its own highest filled and lowest empty levels of the same cell with nothing added. They can be tail states, and they and the film's own traps can lie on the miscoordinated atoms that a fast quench leaves. U is the level at which a charge gains an electron less that at which it loses one. It is given only at sites where every carrier is on or beside the defect, so its mean needn't be the difference of the mean levels. A carrier counts as spread if under about half of it lies in a sphere of 15 atoms' volume. So small a cell can't hold a shallow, hydrogen-like state. A state with no unpaired electron is spin-restricted. Each method has its own state of each charge, which is the lowest that it found, except that one with a spread carrier has to be 0.7 eV lower to count, and one with a carrier trapped elsewhere 0.5 eV. Charges that weren't tried can be lower, as the film itself can trap further carriers. A bond is any contact within 0.45 Å of the covalent radii's sum that no third atom bridges at over 80°. Formation energies have the Fermi level at the method's own valence edge, and exchange atoms with H₂ molecules. They leave out what the glass itself gained, where undoing the defect shows a gain. An atom's spin or share is that in its Voronoi cell.", "charges_tried": ["+1", "0", "−1"], "site": "11 of 12", "place_angstrom": [2.1, 11.74, 5.63], "the_host_cells_atoms_by_number_of_bonds_in_r2scan": {"La": {"5": 8, "6": 17, "7": 15, "8": 2}, "O": {"3": 3, "4": 47, "5": 12, "6": 1}}, "structure_before_relaxing_made_from_the_r2scan_host": {"lattice_angstrom": [[12.421, 0.421, 0.186], [0.425, 12.312, 0.241], [0.185, 0.238, 12.143]], "positions_angstrom": {"La1": [4.16, 7.69, 5.84], "La2": [9.65, 11.9, 9.86], "La3": [10.95, 7.91, 4.19], "La4": [7.41, 8.99, 4.88], "La5": [1.46, 9.87, 4.12], "La6": [0.98, 8.54, 7.6], "La7": [1.62, 6.64, 2.17], "La8": [3.49, 9.17, 10.96], "La9": [10.35, 8.55, 9.67], "La10": [2.48, 11.75, 0.96], "La11": [3.89, 10.97, 7.68], "La12": [0.43, 1.17, 6.45], "La13": [2.88, 1.97, 9.9], "La14": [11.09, 0.85, 3.43], "La15": [5.96, 11.67, 10.76], "La16": [8.38, 11.49, 2.75], "La17": [4.83, 6.02, 12.04], "La18": [8.47, 5.75, 6.68], "La19": [6.52, 2.39, 9.13], "La20": [6.88, 8.6, 8.55], "La21": [10.77, 6.17, 0.32], "La22": [4.8, 8.68, 2.32], "La23": [4.47, 5.54, 8.35], "La24": [11.04, 4.44, 4.1], "La25": [4.81, 12.5, 3.65], "La26": [1.34, 4.95, 6.2], "La27": [11.62, 10.38, 1.04], "La28": [1.58, 5.58, 10.2], "La29": [1.01, 11.6, 9.94], "La30": [7.2, 2.44, 3.92], "La31": [7.65, 8.65, 12.23], "La32": [7.83, 6.08, 2.73], "La33": [10.48, 10.85, 6.29], "La34": [9.29, 2.31, 6.63], "La35": [1.57, 3.12, 1.08], "La36": [8.09, 5.39, 10.48], "La37": [11.13, 4.41, 8.86], "La38": [4.08, 2.4, 6.28], "La39": [5.24, 2.47, 0.69], "La40": [7.07, 12.0, 6.69], "La41": [11.02, 2.14, 12.18], "La42": [4.62, 4.96, 3.65], "O43": [3.0, 7.71, 3.79], "O44": [6.21, 4.19, 10.94], "O45": [0.93, 1.55, 11.61], "O46": [8.65, 6.51, 12.48], "O47": [6.22, 6.57, 7.38], "O48": [10.91, 5.13, 6.61], "O49": [0.17, 11.58, 5.33], "O50": [8.94, 6.93, 8.77], "O51": [10.26, 6.12, 2.58], "O52": [5.58, 9.43, 6.55], "O53": [8.47, 3.92, 8.38], "O54": [4.4, 3.28, 8.46], "O55": [2.92, 3.92, 11.28], "O56": [3.86, 4.99, 5.91], "O57": [12.84, 6.0, 4.26], "O58": [6.54, 7.21, 10.6], "O59": [2.16, 9.82, 9.03], "O60": [6.74, 2.1, 6.32], "O61": [6.37, 0.97, 2.03], "O62": [1.81, 2.81, 5.64], "O63": [5.86, 7.16, 4.21], "O64": [1.36, 10.24, 11.85], "O65": [5.23, 9.75, 0.22], "O66": [5.13, 9.86, 9.39], "O67": [8.86, 0.67, 4.42], "O68": [4.46, 12.48, 5.9], "O69": [12.52, 8.84, 2.68], "O70": [11.47, 10.37, 8.65], "O71": [3.43, 11.86, 10.85], "O72": [0.65, 5.27, 0.39], "O73": [5.96, 6.87, 1.39], "O74": [3.56, 6.82, 10.21], "O75": [2.58, 9.47, 6.21], "O76": [9.76, 10.01, 4.17], "O77": [1.96, 0.55, 8.1], "O78": [4.83, 2.62, 4.08], "O79": [1.05, 4.01, 8.54], "O80": [11.15, 2.11, 8.19], "O81": [6.52, 4.14, 2.39], "O82": [6.75, 11.35, 4.43], "O83": [8.04, 13.15, 10.68], "O84": [10.39, 4.28, 11.19], "O85": [0.61, 11.32, 2.32], "O86": [4.95, 1.61, 10.93], "O87": [12.11, 9.07, 5.85], "O88": [11.63, 2.87, 2.13], "O89": [8.2, 9.97, 10.22], "O90": [8.64, 4.17, 4.69], "O91": [7.45, 9.22, 2.36], "O92": [10.29, 12.47, 1.75], "O93": [10.29, 8.6, -0.15], "O94": [3.28, 4.7, 1.86], "O95": [2.38, 6.64, 7.57], "O96": [11.16, 2.42, 5.19], "O97": [3.21, 1.4, 1.52], "O98": [11.44, 12.35, 11.29], "O99": [5.79, 12.6, 8.54], "O100": [9.22, 12.53, 7.67], "O101": [3.27, 7.61, 0.82], "O102": [3.46, 10.71, 2.91], "O103": [8.82, 7.14, 4.86], "O104": [11.84, 6.82, 9.96], "O105": [8.43, 9.8, 6.94], "H106": [2.1, 11.74, 5.63]}}, "gap_in_hse06_ev": 4.7, "gap_in_r2scan_ev": 3.69, "levels": [{"charges": "+1/0", "above_valence_edge_in_hse06_ev": 4.1, "below_conduction_edge_in_hse06_ev": 0.6, "above_valence_edge_in_r2scan_ev": 3.3}, {"charges": "0/−1", "above_valence_edge_in_hse06_ev": 2.44, "below_conduction_edge_in_hse06_ev": 2.26, "above_valence_edge_in_r2scan_ev": 1.64}, {"charges": "+1/−1", "above_valence_edge_in_hse06_ev": 3.27, "below_conduction_edge_in_hse06_ev": 1.43, "above_valence_edge_in_r2scan_ev": 2.47}], "vertical_levels": [{"from_charge": "0", "to_charge": "+1", "above_valence_edge_in_hse06_ev": 3.19, "below_conduction_edge_in_hse06_ev": 1.5}, {"from_charge": "−1", "to_charge": "0", "above_valence_edge_in_hse06_ev": 0.24, "below_conduction_edge_in_hse06_ev": 4.46}], "u_by_charge_in_hse06_ev": {"0": -1.66}, "states_in_hse06": [{"charge": "+1", "unpaired_electrons": 0, "carriers": "on or beside the defect", "lowest_of_the_charges_tried_at_fermi_levels": "below 3.27 eV", "formation_energy_in_hse06_ev": -2.98, "formation_energy_in_r2scan_ev": -2.19, "correction_included_in_hse06_ev": 0.08, "bonds_of_the_added_H": "O at 0.96 Å", "other_minima": [{"uncorrected_energy_over_this_in_hse06_ev": 0.16, "unpaired_electrons": 0}], "unpaired_electrons_tried_in_either_method": [0], "starts": {"HSE06": 2, "r²SCAN": 23}, "largest_force_ev_per_angstrom": 0.035, "relaxed_positions_of_atoms_that_moved_over_0.15_angstrom": {"La29": [1.1, 11.7, 10.03], "La38": [4.26, 2.35, 6.38], "O44": [6.3, 4.16, 11.09], "O62": [1.86, 2.74, 5.4], "O70": [11.36, 10.25, 8.57], "O90": [8.69, 4.09, 4.83], "H106": [2.54, 15.03, 4.72]}}, {"charge": "0", "unpaired_electrons": 1, "carriers": "on or beside the defect", "formation_energy_in_hse06_ev": 1.12, "formation_energy_in_r2scan_ev": 1.11, "bonds_of_the_added_H": "O at 0.98 Å", "atoms_with_most_spin": [{"atom": "H106", "spin": 0.35}], "other_minima": [{"uncorrected_energy_over_this_in_hse06_ev": 0.99, "unpaired_electrons": 1}], "unpaired_electrons_tried_in_either_method": [1], "starts": {"HSE06": 2, "r²SCAN": 26}, "largest_force_ev_per_angstrom": 0.017, "relaxed_positions_of_atoms_that_moved_over_0.15_angstrom": {"La26": [1.25, 5.07, 6.24], "La29": [1.11, 11.73, 10.03], "La38": [4.21, 2.37, 6.36], "O70": [11.35, 10.24, 8.58], "O90": [8.71, 4.09, 4.84], "O95": [2.31, 6.76, 7.47], "O97": [3.32, 1.41, 1.42], "O104": [11.79, 6.69, 10.05], "H106": [2.23, 14.88, 4.84]}}, {"charge": "−1", "unpaired_electrons": 0, "lowest_of_the_charges_tried_at_fermi_levels": "above 3.27 eV", "formation_energy_in_hse06_ev": 3.56, "formation_energy_in_r2scan_ev": 2.75, "correction_included_in_hse06_ev": 0.05, "bonds_of_the_added_H": "La at 2.56, La at 2.60, La at 2.63 Å", "unpaired_electrons_tried_in_either_method": [0], "starts": {"HSE06": 2, "r²SCAN": 17}, "largest_force_ev_per_angstrom": 0.024, "relaxed_positions_of_atoms_that_moved_over_0.15_angstrom": {"La5": [1.49, 10.02, 4.09], "La12": [0.54, 1.07, 6.27], "O49": [-0.07, 11.48, 5.34], "O68": [4.69, 12.52, 6.01], "O90": [8.72, 4.1, 4.81], "O102": [3.52, 10.69, 2.78], "H106": [2.24, 12.53, 4.42]}}]}